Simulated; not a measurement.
{"series": "CHC(O)CHC(O)O*, on the clean faces of conductors", "what_changes": "the face", "about": "These values are gathered from the members' own records, and the series may have further members that aren't given here. A pair of members is compared in the methods that have both. The methods disagree on it if two put it in opposite orders, each by more than any stated margin, and it's otherwise too close to tell if one is within that margin. Signs are counted likewise. A percentage is null where the mean size is within the margin. Agreement between methods doesn't show that they're right.", "quantities": [{"quantity": "the energy of 4 CH4(g) + 3 H2O(g) → CHC(O)CHC(O)O* + 10 H2(g), in eV", "methods_and_checks": ["Plane-wave PAW DFT. rev-vdW-DF2 made the structures and vibrations, from starts that learned potentials proposed, and r²SCAN+rVV10, optB88-vdW and RPBE are single points on those structures. optB88-vdW is close kin to rev-vdW-DF2, so their agreement shows little, and RPBE has no dispersion, so it binds large fragments too weakly. A star marks what is adsorbed. Each fragment is alone in its cell on a clean face, where a film that grows is crowded and rough. Energies are electronic, with no zero-point energy unless they say so. Against 9 binding energies of H, O and small molecules on Ru, Rh and Ir, derived from measurements, the mean absolute error was 0.33 eV (29% of the mean size) in rev-vdW-DF2, 0.49 (43%) in r²SCAN+rVV10, 0.33 (29%) in optB88-vdW and 0.29 (25%) in RPBE. In rev-vdW-DF2, all of them were too strong. RPBE's error is mostly that of NH₃ and two alkanes, which it binds too weakly or not at all. In rev-vdW-DF2, 7 differences between them of over 0.2 eV (0.61 on average) were 25% off, and 100% had the right sign. So rev-vdW-DF2 missed our pass mark (0.2 eV and 25%, with differences under 50% off and 85% right in sign). Trends between faces are barely tested. No measured case had a halogen, a precursor or a large ligand, or was on Mo or a compound."], "members": [{"member": "Pt(111)", "rev-vdW-DF2": 6.43, "r²SCAN+rVV10": 6.78, "optB88-vdW": 6.32, "RPBE": 8.61}, {"member": "Rh(100)", "rev-vdW-DF2": 4.65, "r²SCAN+rVV10": 4.94, "optB88-vdW": 4.54, "RPBE": 7.09}], "agreement": {"margin": 0.05, "all methods but RPBE": {"on_each_member's_sign": {"agree": 2, "disagree": 0}, "on_each_pair's_order": {"agree": 1, "disagree": 0}}, "all methods": {"on_each_member's_sign": {"agree": 2, "disagree": 0}, "on_each_pair's_order": {"agree": 1, "disagree": 0}}, "r²SCAN+rVV10 against rev-vdW-DF2": {"on_each_member's_sign": {"agree": 2, "disagree": 0}, "on_each_pair's_order": {"agree": 1, "disagree": 0}, "mean_difference": 0.32, "mean_absolute_difference_as_percent_of_the_mean_size": 5.8, "mean_absolute_difference_in_changes_between_members_as_percent_of_their_mean_size": 3.4}, "optB88-vdW against rev-vdW-DF2": {"on_each_member's_sign": {"agree": 2, "disagree": 0}, "on_each_pair's_order": {"agree": 1, "disagree": 0}, "mean_difference": -0.11, "mean_absolute_difference_as_percent_of_the_mean_size": 2.0, "mean_absolute_difference_in_changes_between_members_as_percent_of_their_mean_size": 0.0}, "RPBE against rev-vdW-DF2": {"on_each_member's_sign": {"agree": 2, "disagree": 0}, "on_each_pair's_order": {"agree": 1, "disagree": 0}, "mean_difference": 2.31, "mean_absolute_difference_as_percent_of_the_mean_size": 41.7, "mean_absolute_difference_in_changes_between_members_as_percent_of_their_mean_size": 14.6}}}]}